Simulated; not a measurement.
{"formula": "C17H16N2S3", "space_group": "P-1", "property": "Bader charges", "method": {"name": "r²SCAN+rVV10, with Bader's analysis of the density", "program": "our DFT code", "known_error": "In our tests on over 100 crystals, our DFT code's and VASP's mean charges of an element differed by 0.01 e in the median, and by about 0.3 e at most, in perchlorates, where our DFT code's match a calculation with all the electrons."}, "notes": ["Sites are numbered by element in the order of the structure's list, and are given only where an element's atoms differ by 0.05 e or more.", "A Bader charge is not an oxidation state: in a salt it's usually smaller, and in an alloy it also counts how the atoms share the space.", "Our own script averages the atoms' charges, and gives any maximum of the density on a bond between two like atoms of a non-metal or metalloid to those atoms.", "The remaining notes are on the crystal's structure and ground state.", "In a crystal of molecules, the gap in r²SCAN+rVV10 was typically 35 to 45% narrower than by G₀W₀ in our tests."], "values": {"mean_charges_e": {"C": 0.07, "H": 0.06, "N": -1.28, "S": 0.15}, "charges_of_unlike_sites_e": {"C1": -0.03, "C2": -0.03, "C3": -0.04, "C4": -0.02, "C5": -0.04, "C6": -0.05, "C7": -0.01, "C8": -0.19, "C9": -0.02, "C10": 0.34, "C11": -0.04, "C12": 0.64, "C13": 0.32, "C14": 0.26, "C15": 0.25, "C16": -0.03, "C17": -0.2, "H1": 0.05, "H2": 0.05, "H3": 0.06, "H4": 0.06, "H5": 0.06, "H6": 0.03, "H7": 0.07, "H8": 0.08, "H9": 0.05, "H10": 0.07, "H11": 0.11, "H12": 0.09, "H13": 0.07, "H14": 0.06, "H15": 0.05, "H16": 0.06, "S1": -0.03, "S2": 0.24, "S3": 0.23}, "mean_basin_volumes_Å3": {"C": 10.6, "H": 6.6, "N": 10.9, "S": 27.2}}, "structure": {"cell": {"a": 8.271, "b": 8.947, "c": 11.383, "alpha": 84.48, "beta": 89.52, "gamma": 69.27}, "sites": [["C", "2i", 0.0527, 0.1839, 0.0246], ["C", "2i", 0.0496, 0.5976, 0.8541], ["C", "2i", 0.0712, 0.254, 0.1249], ["C", "2i", 0.0856, 0.7395, 0.0545], ["C", "2i", 0.126, 0.0332, 0.7037], ["C", "2i", 0.1417, 0.1804, 0.6674], ["C", "2i", 0.1885, 0.5201, 0.9322], ["C", "2i", 0.2061, 0.5916, 0.0328], ["C", "2i", 0.2477, 0.9224, 0.7824], ["C", "2i", 0.2733, 0.3894, 0.3866], ["C", "2i", 0.2773, 0.2189, 0.7106], ["C", "2i", 0.2918, 0.6457, 0.4364], ["C", "2i", 0.3282, 0.9117, 0.4255], ["C", "2i", 0.3587, 0.5871, 0.249], ["C", "2i", 0.3796, 0.7298, 0.2621], ["C", "2i", 0.3861, 0.958, 0.8238], ["C", "2i", 0.3998, 0.1064, 0.7881], ["H", "2i", 0.0217, 0.0023, 0.6687], ["H", "2i", 0.0361, 0.5403, 0.7769], ["H", "2i", 0.0489, 0.2657, 0.6042], ["H", "2i", 0.0964, 0.7955, 0.1327], ["H", "2i", 0.1455, 0.0686, 0.0068], ["H", "2i", 0.1802, 0.193, 0.1855], ["H", "2i", 0.139, 0.4135, 0.4111], ["H", "2i", 0.2372, 0.8068, 0.8096], ["H", "2i", 0.2421, 0.0162, 0.3709], ["H", "2i", 0.2816, 0.4038, 0.9162], ["H", "2i", 0.2787, 0.9075, 0.5142], ["H", "2i", 0.2886, 0.3343, 0.6823], ["H", "2i", 0.3029, 0.3214, 0.31], ["H", "2i", 0.3577, 0.3219, 0.4614], ["H", "2i", 0.4565, 0.92, 0.4286], ["H", "2i", 0.4837, 0.8701, 0.8826], ["N", "2i", 0.3029, 0.5382, 0.3566], ["N", "2i", 0.3357, 0.766, 0.3765], ["S", "2i", 0.2326, 0.6338, 0.5769], ["S", "2i", 0.3914, 0.4837, 0.1252], ["S", "2i", 0.4219, 0.8567, 0.1521]], "relaxed_in": "r²SCAN+rVV10", "starting_structure": "a measured one from the Crystallography Open Database"}, "ground_state": {"method": "r²SCAN+rVV10", "program": "our DFT code", "energy_above_hull_meV_per_atom": 187, "magnetic_order": "none"}, "run_times": {"this_property": ["Our DFT code, r²SCAN+rVV10 single point with Bader charges (76 atoms, 60 k-points): 51 s on 16 vCPUs (AMD EPYC)."]}}